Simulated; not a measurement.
{"formula": "Gd5O4(SeO3)2Br3", "space_group": "C2/m", "property": "Mössbauer parameters", "of": {"nucleus": "155Gd"}, "method": {"name": "r²SCAN", "program": "dft", "known_error": "In our tests its isomer shifts missed 17 measured ones by 0.02 mm/s on average, of a range of 0.7."}, "notes": ["The parameters are for atoms at rest. Velocities are for the γ ray of 86.5 keV. The coupling is eQVzz, for the ground level's tabulated quadrupole moment Q of +1270 mb (Stone, IAEA, INDC(NDS)-0833, 2021). A site's number counts its element's sites in the structure's order.", "The isomer shift is against a source in SmPd₃, from the density at the nucleus by a straight line that is fitted to the measured shifts of 17 sites. Thirteen of those sites are in closely related silicides, and none is in an oxide. In our tests on three metals, Vzz was 0.4 to 1.6 times the measured one.", "Spin–orbit coupling is left out, which can move the gradients at and beside Gd. In our tests it moved some heavy elements' by next to nothing, and Bi's in Bi₂Se₃ by over half.", "The gradients are those of the magnetic state, whose order, uneven filling of the orbitals or slight distortion can give a site a gradient or an asymmetry that the structure's symmetry forbids.", "Where the asymmetry is near 1, the signs and Vzz's axis say little.", "The remaining notes are on the crystal's structure and ground state.", "The gap in r²SCAN is typically 20 to 30% too narrow, by our tests.", "r²SCAN can choose the wrong magnetic order, or give one to a crystal that really has none."], "caution": "The crystal's structure or ground state is in some doubt; see the notes after the results.", "values": {"sites": {"Gd1": {"isomer_shift_mm_per_s": 0.57, "quadrupole_coupling_mm_per_s": -7.74, "Vzz_1e21_V_per_m2": -17.6, "asymmetry": 0.72, "Vzz_axis": "at 36° to its shortest bond (to O)"}, "Gd2": {"isomer_shift_mm_per_s": 0.54, "quadrupole_coupling_mm_per_s": 4.64, "Vzz_1e21_V_per_m2": 10.5, "asymmetry": 1.0}, "Gd3": {"isomer_shift_mm_per_s": 0.56, "quadrupole_coupling_mm_per_s": -6.33, "Vzz_1e21_V_per_m2": -14.4, "asymmetry": 0.4, "Vzz_axis": "at 30° to its shortest bond (to O)"}}, "mean_isomer_shift_mm_per_s": 0.55}, "structure": {"cell": {"a": 12.444, "b": 5.506, "c": 10.126, "beta": 91.77}, "sites": [["Gd", "2a", 0, 0, 0], ["Gd", "4i", 0.2912, 0, 0.1014], ["Gd", "4i", 0.3925, 0, 0.7696], ["Se", "4i", 0.0835, 0, 0.6958], ["Br", "2d", 0, 0.5, 0.5], ["Br", "4i", 0.1796, 0, 0.3623], ["O", "4i", 0.2136, 0, 0.7403], ["O", "8j", 0.0466, 0.2363, 0.7998], ["O", "8j", 0.1463, 0.2533, 0.0579]], "relaxed_in": "r²SCAN", "starting_structure": "a calculated one from the Open Quantum Materials Database"}, "ground_state": {"method": "r²SCAN", "program": "dft", "energy_above_hull_meV_per_atom": 0, "magnetic_order": "antiferromagnetic", "kind_of_order_is_decided_in_this_method": false}, "notes_on_the_results": {"notes": ["At Gd2 the asymmetry is so near 1 that the quadrupole coupling and Vzz have no sign.", "No hyperfine field is given, since in our tests at Eu and Gd its contact part was 3 to 8 times the whole measured field.", "The remaining notes are on the crystal's structure and ground state.", "The magnetic order is undecided, since the lowest states are too close to rank with confidence."]}, "run_times": {"this_property": ["r²SCAN single point with electric field gradients (40 atoms, 60 k-points, spin-polarised): 86 s on 16 vCPUs (AMD EPYC)."]}}